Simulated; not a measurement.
{"formula": "CaNpRh5P2", "space_group": "P4/mmm", "property": "Bader charges", "method": {"name": "r²SCAN, with Bader's analysis of the density", "program": "our DFT code", "known_error": "In our tests on over 100 crystals, our DFT code's and VASP's mean charges of an element differed by 0.01 e in the median, and by about 0.3 e at most, in perchlorates, where our DFT code's match a calculation with all the electrons."}, "notes": ["Sites are numbered by element in the order of the structure's list, and are given only where an element's atoms differ by 0.05 e or more.", "A Bader charge is not an oxidation state: in a salt it's usually smaller, and in an alloy it also counts how the atoms share the space.", "Our own script averages the atoms' charges, and gives any maximum of the density on a bond between two like atoms of a non-metal or metalloid to those atoms.", "Electrons between the atoms, as in an electride, count as an atom's unless the density has a maximum there.", "The values leave out spin–orbit coupling.", "The remaining notes are on the crystal's structure and ground state.", "A partly filled 5f shell has several states in r²SCAN, and a calculation can end in one that is up to 0.1 eV per atom above the lowest, with another gap and another ranking of the magnetic orders. In our tests, r²SCAN's volumes for metals with moments on uranium, plutonium or americium ran from 6% too small to 15% too large.", "The ground state's moments on neptunium are the spins alone, without the orbital moments that spin–orbit coupling brings. The real moments on neptunium, and their order, may be quite different, and in many such metals they vanish.", "DFT can miss strong correlation in the 5f bands of neptunium, so the real states at the Fermi level may be quite different.", "r²SCAN can give a metal moments that are too large, or that the real one lacks, and can choose the wrong order."], "caution": "The crystal's structure or ground state is in some doubt; see the notes after the results.", "values": {"mean_charges_e": {"Ca": 1.43, "Np": 1.44, "Rh": -0.46, "P": -0.27}, "charges_of_unlike_sites_e": {"Rh1": -0.55, "Rh2": -0.44}, "mean_basin_volumes_Å3": {"Ca": 12.2, "Np": 17.4, "Rh": 16.9, "P": 15.3}}, "structure": {"cell": {"a": 4.059, "c": 8.795}, "sites": [["Ca", "1a", 0, 0, 0], ["Np", "1b", 0, 0, 0.5], ["Rh", "1d", 0.5, 0.5, 0.5], ["Rh", "4i", 0, 0.5, 0.2623], ["P", "2h", 0.5, 0.5, 0.1392]], "relaxed_in": "r²SCAN", "starting_structure": "a calculated one from the Alexandria database"}, "ground_state": {"method": "r²SCAN", "program": "our DFT code", "energy_above_hull_meV_per_atom": 0, "magnetic_order": "antiferromagnetic", "kind_of_order_is_decided_in_this_method": false}, "notes_on_the_results": {"notes": ["The remaining notes are on the crystal's structure and ground state.", "The magnetic order is undecided, since the lowest states are too close to rank with confidence.", "In its magnetic order, a distortion strains the crystal by up to 0.2%, which is averaged out in the structure that is given."]}, "run_times": {"this_property": ["Our DFT code, r²SCAN single point with Bader charges (18 atoms, 288 k-points, spin-polarised): 1.7 min on 16 vCPUs (Intel Xeon)."]}}